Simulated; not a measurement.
{"material": "NbSn₂ on GaP(110)", "family": "metallic compounds on III–V and II–VI semiconductors", "design": {"semiconductor": "GaP", "face": "(110)", "contact": "NbSn2"}, "name": "NbSn₂ on GaP(110)", "semiconductor": "GaP", "semiconductor_face": "(110)", "contact": "NbSn2", "contact_structure": "relaxed from COD 1528219", "contact_space_group": "Fddd", "spin": "none, so any magnetic order is left out", "terminating_element": null, "segregated_element": null, "method": "Periodic cells of alternating semiconductor and contact, each with two interfaces and its own orientation of the contact, which takes the strain. The learned potential PET-MAD chose each cell's endings and arrangement. Our DFT code then relaxed all but the semiconductor's middle in r²SCAN (PAW, 480 eV). A barrier joins r²SCAN's Fermi level to the bulk's HSE06 band edges through the electrostatic potential in that middle, with spin–orbit coupling in the valence edge. It and the interface energy are means of the cell's two interfaces. The interface energy is against the bulk semiconductor and the strained contact, whose strain energy is the learned potential's, at the chemical potentials given, which are in the middle of any range that is left free, and against the pure element for any added atoms. That with no reservoir has each cell at the potentials that favour it least, of those that the two crystals allow. A relaxation has settled once its forces are under 0.12 eV/Å and the next step promises under 0.03 eV, or once they are under 0.35 eV/Å and two steps have gained under 0.03 eV.", "check_against_measurements": {"summary": "This method failed its comparison with measurements on such contacts. Against 47 published barriers of cleanly laid contacts on III–V crystals, nearly all pure metals and two on an antimony-covered face, it was 0.30 eV off (root mean square), and 0.19 eV too low on average. The difference between two contacts on one crystal was 0.22 eV off, which is worse than the 0.17 eV of predicting none, though the difference between two semiconductors under one metal did beat that. These compounds, the ordered alloys and interface energies are unchecked. So these values are this method's, and aren't known to be a real contact's.", "properties": {}}, "notes": ["every interface is clean and at 0 K; the search lets the outer 3 to 4 Å of each crystal mix, which for a reactive metal can take up most or all of the contact, as that may be only 11 Å thick", "the search is short and can miss the lowest arrangement, and the barriers have no image lowering or band bending", "the k-mesh is shifted to leave out the zone's centre, so states at a band's very edge aren't sampled; a negative barrier means that the Fermi level lies in the band, and its size is rough", "VASP supplied the band edges' small steps from the k-mesh to the true extrema, and the spin–orbit shift"], "electron_barrier_eV": 1.29, "hole_barrier_eV": 0.94, "hse06_band_gap_eV": 2.23, "interface_energy_J_per_m2": 1.06, "interface_energy_with_no_reservoir_J_per_m2": 1.15, "values_are": "means over the cells", "cells_without_a_result": 0, "barrier_standard_error_eV": 0.1, "barrier_standard_error_is": "from these cells' scatter", "chemical_potentials_against_the_elements_eV": {"Ga": -0.53, "P": -0.53, "Nb": -0.3, "Sn": -0.15}, "cells": [{"contact_face": "(010)", "contact_strains_percent": [1.8, -5.8], "area_angstrom2": 105.0, "formula": "Ga64Nb24P65Sn48", "electron_barrier_eV": 1.19, "hole_barrier_eV": 1.04, "interface_energy_J_per_m2": 1.01, "rough_electron_barriers_at_the_semiconductors_upper_and_lower_faces_from_the_field_in_its_middle_eV": [1.26, 1.12], "k_mesh": [4, 2, 1], "largest_force_eV_per_angstrom": 0.071, "relaxation_settled": true, "thickest_mixed_layer_angstrom": 0.0, "contact_atoms": 72, "contact_atoms_over_3.6_angstrom_from_the_semiconductors": 47, "structure_from_the_learned_potential": {"lattice_angstrom": [[-7.707, 5.45, 0.0], [-3.854, -10.9, 0.0], [-1.019, -5.9, 40.188]], "species": ["Sn", "Sn", "Sn", "Sn", "Sn", "Sn", "Nb", "Nb", "Nb", "Nb", "Sn", "Sn", "P", "P", "Ga", "Ga", "P", "Ga", "P", "Ga", "P", "Ga", "Ga", "P", "P", "P", "Ga", "P", "Ga", "P", "Ga", "Ga", "Ga", "Ga", "Ga", "Ga", "Ga", "P", "P", "P", "P", "P", "Ga", "P", "Ga", "P", "Ga", "P", "Ga", "P", "Ga", "P", "Ga", "P", "Ga", "P", "Ga", "P", "Ga", "P", "Ga", "P", "Ga", "P", "Ga", "P", "Ga", "P", "Ga", "P", "Ga", "P", "Ga", "P", "Ga", "P", "Ga", "P", "Ga", "P", "Ga", "P", "Ga", "P", "Ga", "P", "Ga", "P", "Ga", "P", "Ga", "P", "Ga", "P", "Ga", "P", "Ga", "P", "Ga", "P", "Ga", "P", "Ga", "P", "Ga", "P", "Ga", "P", "Ga", "P", "Ga", "P", "P", "P", "P", "P", "P", "Ga", "Ga", "Ga", "Ga", "Ga", "Ga", "Ga", "P", "Ga", "Ga", "P", "P", "P", "Ga", "P", "P", "P", "Ga", "Ga", "Ga", "P", "P", "Ga", "P", "Nb", "Sn", "Sn", "Nb", "Nb", "Sn", "Nb", "Sn", "Sn", "Sn", "Sn", "Sn", "Sn", "Sn", "Nb", "Nb", "Nb", "Nb", "Sn", "Sn", "Sn", "Sn", "Sn", "Sn", "Sn", "Sn", "Sn", "Sn", "Sn", "Sn", "Nb", "Nb", "Nb", "Nb", "Sn", "Sn", "Sn", "Sn", "Nb", "Nb", "Nb", "Nb", "Sn", "Sn", "Sn", "Sn", "Sn", "Sn", "Sn", "Sn", "Sn", "Sn", "Sn", "Sn", "Nb", "Nb", "Nb", "Nb", "Sn", "Sn"], "cartesian_positions_angstrom": [[-3.039, -7.16, -14.783], [-1.103, -1.83, -14.638], [-3.55, 0.741, -13.943], [-6.461, 1.312, -13.89], [-5.486, -4.702, -13.877], [-8.546, -4.071, -13.894], [-8.074, -1.168, -13.834], [-3.749, -2.416, -13.768], [-5.681, -7.641, -13.708], [-6.175, 4.341, -13.691], [-4.066, -9.896, -13.442], [-2.182, -4.612, -13.228], [-7.752, -6.859, -11.899], [-3.938, -6.772, -11.706], [-5.722, -2.658, -11.698], [-9.617, -2.618, -11.605], [-3.776, -1.105, -11.628], [-5.78, 2.626, -11.498], [-7.614, 4.144, -11.48], [-1.894, -2.548, -11.413], [-7.638, -1.277, -11.423], [-5.788, -8.34, -11.261], [-7.674, -5.488, -9.868], [-5.787, -4.061, -9.761], [-9.567, -4.064, -9.718], [-1.976, -4.078, -9.618], [-3.926, -5.464, -9.696], [-5.77, 1.36, -9.572], [-7.598, 5.457, -9.563], [-1.904, 1.268, -9.422], [-7.725, 0.059, -9.54], [-3.874, -0.009, -9.534], [-5.812, -2.774, -7.748], [-9.612, -2.736, -7.742], [-1.916, -2.742, -7.674], [-5.738, 2.768, -7.67], [-5.784, -8.128, -7.615], [-7.688, -6.758, -7.8], [-3.84, -6.815, -7.744], [-7.69, 4.077, -7.67], [-3.872, -1.424, -7.682], [-7.702, -1.361, -7.675], [-3.859, -0.006, -5.77], [-5.779, -4.1, -5.797], [-7.708, -5.451, -5.803], [-5.767, 1.366, -5.781], [0.008, 0.01, -5.76], [-1.922, -4.101, -5.765], [-3.847, -5.462, -5.791], [-5.785, -9.545, -5.754], [-7.696, 0.005, -5.759], [-9.631, -4.082, -5.798], [-5.781, -8.175, -3.854], [-3.854, -1.362, -3.854], [-5.781, -2.725, -3.854], [-7.708, -6.812, -3.854], [-9.634, -2.725, -3.854], [-7.708, 4.088, -3.854], [-1.927, -2.725, -3.854], [-3.854, -6.812, -3.854], [-5.781, 2.725, -3.854], [-7.708, -1.362, -3.854], [-3.854, -5.45, -1.927], [-5.781, -9.538, -1.927], [-3.854, 0.0, -1.927], [-5.781, -4.088, -1.927], [-7.708, 0.0, -1.927], [-9.634, -4.088, -1.927], [-3.854, -10.9, -1.927], [-1.927, -4.088, -1.927], [-7.708, -5.45, -1.927], [-5.781, 1.362, -1.927], [-1.927, -2.725, 0.0], [-3.854, -6.812, 0.0], [-5.781, -8.175, 0.0], [-3.854, -1.362, 0.0], [-5.781, 2.725, 0.0], [-7.708, -1.362, 0.0], [-9.634, -2.725, 0.0], [-7.708, 4.088, 0.0], [-5.781, -2.725, 0.0], [-7.708, -6.812, 0.0], [-3.854, -10.9, 1.927], [-1.927, -4.088, 1.927], [-3.854, -5.45, 1.927], [-5.781, -9.538, 1.927], [-7.708, -5.45, 1.927], [-5.781, 1.362, 1.927], [-7.708, 0.0, 1.927], [-9.634, -4.088, 1.927], [-3.854, 0.0, 1.927], [-5.781, -4.088, 1.927], [-9.634, -2.725, 3.854], [-7.708, 4.088, 3.854], [-1.927, -2.725, 3.854], [-3.854, -6.812, 3.854], [-5.781, -2.725, 3.854], [-7.708, -6.812, 3.854], [-5.781, 2.725, 3.854], [-7.708, -1.362, 3.854], [-5.781, -8.175, 3.854], [-3.854, -1.362, 3.854], [-7.711, 0.005, 5.786], [-9.622, -4.085, 5.802], [-3.836, -10.907, 5.804], [-1.931, -4.077, 5.775], [-3.881, 0.017, 5.759], [-5.789, -4.104, 5.755], [-7.716, -5.47, 5.779], [-5.799, 1.382, 5.841], [-3.85, -5.438, 5.742], [-5.781, -9.564, 5.762], [-3.857, -6.857, 7.611], [-7.716, -6.871, 7.678], [-3.887, -1.317, 7.691], [-7.705, -1.36, 7.735], [-7.697, 4.095, 7.763], [-1.933, -2.65, 7.656], [-5.783, -2.708, 7.636], [-5.775, -8.218, 7.685], [-9.641, -2.761, 7.771], [-5.803, 2.69, 7.859], [-3.87, -5.408, 9.421], [-7.763, -5.491, 9.561], [-1.904, -4.143, 9.488], [-3.932, 0.112, 9.59], [-7.584, 0.089, 9.611], [-5.826, -4.114, 9.518], [-1.905, 1.291, 9.609], [-9.69, -4.164, 9.706], [-7.746, 5.302, 9.812], [-5.775, 1.559, 9.995], [-3.738, -6.774, 11.268], [-3.838, -1.4, 11.377], [-5.788, -2.701, 11.395], [-5.692, -8.128, 11.388], [-1.968, -2.954, 11.417], [-7.68, -6.826, 11.503], [-7.71, -1.311, 11.553], [-9.655, -2.836, 11.687], [-7.848, 3.956, 11.841], [-5.708, 2.88, 12.683], [-6.174, -5.034, 12.974], [-4.193, 0.583, 13.21], [-2.326, -1.427, 13.574], [-4.259, -7.008, 13.614], [-4.751, -9.856, 13.627], [-7.642, -2.773, 13.622], [-7.319, 0.347, 13.689], [-9.341, -5.171, 13.666], [-2.594, -4.496, 13.743], [-7.009, -7.609, 14.47], [-4.972, -2.228, 14.519], [-7.744, 3.204, 15.17], [-9.808, -2.113, 15.433], [-7.17, -1.448, 16.156], [-9.117, -6.948, 16.142], [-2.74, -2.799, 16.154], [-4.767, -8.242, 16.204], [-4.506, -5.284, 16.19], [-7.424, -4.432, 16.184], [-2.51, 0.114, 16.192], [-5.435, 1.022, 16.392], [-8.835, 0.579, 16.921], [-10.778, -4.867, 16.793], [-4.993, -2.156, 17.945], [-6.955, -7.607, 17.997], [-8.371, -2.605, 18.714], [-6.486, 2.848, 18.713], [-1.658, -1.72, 18.734], [-3.594, -7.165, 18.748], [-3.289, -4.205, 18.714], [-5.199, -9.661, 18.704], [-6.739, -0.14, 18.771], [-8.685, -5.55, 18.698], [-5.988, -4.871, 19.363], [-4.054, 0.581, 19.402], [-8.886, 0.562, 20.604], [-10.79, -4.875, 20.602], [-3.862, -5.553, 21.256], [-1.913, -0.11, 21.248], [-8.1, -4.224, 21.265], [-6.203, 1.231, 21.271], [-3.563, -2.593, 21.246], [-5.472, -8.052, 21.267], [-6.488, -1.738, 21.275], [-8.42, -7.183, 21.203], [-9.822, -2.15, 22.006], [-7.928, 3.282, 22.008], [-5.977, -4.904, 23.12], [-4.041, 0.585, 23.07], [-9.337, -5.342, 23.778], [-7.442, 0.108, 23.8], [-2.627, -4.411, 23.785], [-4.549, -9.897, 23.791], [-4.283, -6.944, 23.845], [-2.415, -1.463, 23.802], [-7.644, -2.842, 23.842], [-5.722, 2.606, 23.754], [-6.916, -7.622, 24.576], [-5.031, -2.16, 24.598]]}, "structure_relaxed_in_r2scan": {"lattice_angstrom": [[-7.707, 5.45, 0.0], [-3.854, -10.9, 0.0], [-0.972, -5.924, 40.182]], "species": ["Sn", "Sn", "Sn", "Sn", "Sn", "Sn", "Nb", "Nb", "Nb", "Nb", "Sn", "Sn", "P", "P", "Ga", "Ga", "P", "Ga", "P", "Ga", "P", "Ga", "Ga", "P", "P", "P", "Ga", "P", "Ga", "P", "Ga", "Ga", "Ga", "Ga", "Ga", "Ga", "Ga", "P", "P", "P", "P", "P", "Ga", "P", "Ga", "P", "Ga", "P", "Ga", "P", "Ga", "P", "Ga", "P", "Ga", "P", "Ga", "P", "Ga", "P", "Ga", "P", "Ga", "P", "Ga", "P", "Ga", "P", "Ga", "P", "Ga", "P", "Ga", "P", "Ga", "P", "Ga", "P", "Ga", "P", "Ga", "P", "Ga", "P", "Ga", "P", "Ga", "P", "Ga", "P", "Ga", "P", "Ga", "P", "Ga", "P", "Ga", "P", "Ga", "P", "Ga", "P", "Ga", "P", "Ga", "P", "Ga", "P", "Ga", "P", "Ga", "P", "P", "P", "P", "P", "P", "Ga", "Ga", "Ga", "Ga", "Ga", "Ga", "Ga", "P", "Ga", "Ga", "P", "P", "P", "Ga", "P", "P", "P", "Ga", "Ga", "Ga", "P", "P", "Ga", "P", "Nb", "Sn", "Sn", "Nb", "Nb", "Sn", "Nb", "Sn", "Sn", "Sn", "Sn", "Sn", "Sn", "Sn", "Nb", "Nb", "Nb", "Nb", "Sn", "Sn", "Sn", "Sn", "Sn", "Sn", "Sn", "Sn", "Sn", "Sn", "Sn", "Sn", "Nb", "Nb", "Nb", "Nb", "Sn", "Sn", "Sn", "Sn", "Nb", "Nb", "Nb", "Nb", "Sn", "Sn", "Sn", "Sn", "Sn", "Sn", "Sn", "Sn", "Sn", "Sn", "Sn", "Sn", "Nb", "Nb", "Nb", "Nb", "Sn", "Sn"], "cartesian_positions_angstrom": [[-3.051, -7.16, -14.76], [-1.132, -1.712, -14.729], [-3.569, 0.744, -14.02], [-6.487, 1.339, -13.932], [-5.452, -4.64, -13.874], [-8.578, -4.07, -13.938], [-8.094, -1.165, -13.846], [-3.724, -2.4, -13.829], [-5.686, -7.622, -13.743], [-6.228, 4.34, -13.74], [-4.13, -9.916, -13.411], [-2.062, -4.498, -13.352], [-7.738, -6.821, -11.879], [-3.973, -6.833, -11.657], [-5.716, -2.686, -11.604], [-9.609, -2.598, -11.623], [-3.834, -1.187, -11.618], [-5.785, 2.679, -11.527], [-7.671, 4.164, -11.504], [-1.921, -2.595, -11.42], [-7.62, -1.326, -11.401], [-5.847, -8.265, -11.243], [-7.692, -5.497, -9.85], [-5.784, -4.095, -9.711], [-9.583, -4.069, -9.733], [-1.984, -4.084, -9.604], [-3.913, -5.49, -9.704], [-5.786, 1.382, -9.602], [-7.625, 5.463, -9.589], [-1.927, 1.266, -9.455], [-7.727, 0.073, -9.567], [-3.894, -0.004, -9.565], [-5.814, -2.759, -7.74], [-9.615, -2.738, -7.759], [-1.93, -2.737, -7.678], [-5.753, 2.768, -7.688], [-5.792, -8.142, -7.638], [-7.696, -6.764, -7.786], [-3.844, -6.824, -7.741], [-7.703, 4.085, -7.682], [-3.881, -1.406, -7.695], [-7.71, -1.352, -7.695], [-3.865, -0.006, -5.779], [-5.782, -4.098, -5.793], [-7.711, -5.451, -5.805], [-5.776, 1.368, -5.785], [0.006, 0.007, -5.769], [-1.927, -4.098, -5.763], [-3.851, -5.465, -5.798], [-5.788, -9.545, -5.756], [-7.703, -0.001, -5.77], [-9.633, -4.079, -5.802], [-5.781, -8.175, -3.854], [-3.854, -1.362, -3.854], [-5.781, -2.725, -3.854], [-7.708, -6.812, -3.854], [-9.634, -2.725, -3.854], [-7.708, 4.088, -3.854], [-1.927, -2.725, -3.854], [-3.854, -6.812, -3.854], [-5.781, 2.725, -3.854], [-7.708, -1.362, -3.854], [-3.854, -5.45, -1.927], [-5.781, -9.538, -1.927], [-3.854, 0.0, -1.927], [-5.781, -4.088, -1.927], [-7.708, 0.0, -1.927], [-9.634, -4.088, -1.927], [-3.854, -10.9, -1.927], [-1.927, -4.088, -1.927], [-7.708, -5.45, -1.927], [-5.781, 1.362, -1.927], [-1.927, -2.725, 0.0], [-3.854, -6.812, 0.0], [-5.781, -8.175, 0.0], [-3.854, -1.362, 0.0], [-5.781, 2.725, 0.0], [-7.708, -1.362, 0.0], [-9.634, -2.725, 0.0], [-7.708, 4.088, 0.0], [-5.781, -2.725, 0.0], [-7.708, -6.812, 0.0], [-3.854, -10.9, 1.927], [-1.927, -4.088, 1.927], [-3.854, -5.45, 1.927], [-5.781, -9.538, 1.927], [-7.708, -5.45, 1.927], [-5.781, 1.362, 1.927], [-7.708, 0.0, 1.927], [-9.634, -4.088, 1.927], [-3.854, 0.0, 1.927], [-5.781, -4.088, 1.927], [-9.634, -2.725, 3.854], [-7.708, 4.088, 3.854], [-1.927, -2.725, 3.854], [-3.854, -6.812, 3.854], [-5.781, -2.725, 3.854], [-7.708, -6.812, 3.854], [-5.781, 2.725, 3.854], [-7.708, -1.362, 3.854], [-5.781, -8.175, 3.854], [-3.854, -1.362, 3.854], [-7.718, 0.006, 5.788], [-9.629, -4.078, 5.81], [-3.846, -10.9, 5.801], [-1.936, -4.071, 5.778], [-3.879, 0.02, 5.758], [-5.796, -4.106, 5.75], [-7.727, -5.469, 5.791], [-5.801, 1.383, 5.836], [-3.853, -5.441, 5.747], [-5.787, -9.548, 5.772], [-3.866, -6.842, 7.626], [-7.73, -6.851, 7.714], [-3.889, -1.319, 7.68], [-7.719, -1.358, 7.729], [-7.699, 4.103, 7.75], [-1.933, -2.651, 7.67], [-5.797, -2.699, 7.626], [-5.787, -8.198, 7.704], [-9.652, -2.754, 7.788], [-5.81, 2.69, 7.855], [-3.889, -5.374, 9.426], [-7.77, -5.461, 9.608], [-1.909, -4.138, 9.499], [-3.937, 0.107, 9.578], [-7.593, 0.079, 9.61], [-5.841, -4.09, 9.509], [-1.918, 1.319, 9.626], [-9.7, -4.138, 9.747], [-7.761, 5.326, 9.785], [-5.784, 1.547, 9.97], [-3.742, -6.767, 11.24], [-3.856, -1.407, 11.372], [-5.799, -2.723, 11.404], [-5.673, -8.133, 11.446], [-1.98, -2.941, 11.434], [-7.672, -6.854, 11.527], [-7.713, -1.338, 11.558], [-9.666, -2.771, 11.711], [-7.88, 3.996, 11.791], [-5.739, 2.904, 12.558], [-6.023, -4.983, 13.053], [-4.125, 0.631, 13.062], [-2.326, -1.427, 13.631], [-4.195, -7.024, 13.623], [-4.784, -9.854, 13.677], [-7.582, -2.82, 13.662], [-7.298, 0.297, 13.708], [-9.173, -5.221, 13.699], [-2.546, -4.473, 13.792], [-6.938, -7.594, 14.537], [-4.962, -2.108, 14.554], [-7.751, 3.286, 15.241], [-9.787, -2.147, 15.451], [-7.173, -1.455, 16.175], [-9.086, -6.945, 16.117], [-2.744, -2.771, 16.159], [-4.717, -8.238, 16.22], [-4.489, -5.267, 16.242], [-7.338, -4.421, 16.295], [-2.535, 0.144, 16.298], [-5.479, 1.017, 16.408], [-8.818, 0.618, 16.956], [-10.761, -4.872, 16.901], [-4.989, -2.149, 17.924], [-6.916, -7.575, 17.98], [-8.372, -2.587, 18.706], [-6.449, 2.859, 18.726], [-1.592, -1.695, 18.709], [-3.547, -7.124, 18.741], [-3.271, -4.174, 18.742], [-5.223, -9.635, 18.73], [-6.702, -0.125, 18.781], [-8.628, -5.542, 18.708], [-5.951, -4.857, 19.434], [-4.04, 0.562, 19.424], [-8.853, 0.573, 20.558], [-10.777, -4.859, 20.536], [-3.799, -5.544, 21.256], [-1.879, -0.099, 21.237], [-8.108, -4.196, 21.231], [-6.196, 1.246, 21.258], [-3.514, -2.586, 21.295], [-5.481, -8.02, 21.262], [-6.46, -1.722, 21.275], [-8.374, -7.148, 21.231], [-9.796, -2.146, 22.041], [-7.904, 3.304, 22.03], [-5.954, -4.878, 23.036], [-4.036, 0.588, 23.009], [-9.318, -5.315, 23.709], [-7.426, 0.131, 23.727], [-2.571, -4.409, 23.794], [-4.477, -9.889, 23.688], [-4.287, -6.939, 23.786], [-2.376, -1.431, 23.839], [-7.6, -2.823, 23.836], [-5.71, 2.633, 23.757], [-6.903, -7.635, 24.528], [-4.994, -2.132, 24.56]]}}, {"contact_face": "(010)", "contact_strains_percent": [0.4, -4.4], "area_angstrom2": 105.0, "formula": "Ga65Nb22P65Sn42", "electron_barrier_eV": 1.06, "hole_barrier_eV": 1.17, "interface_energy_J_per_m2": 1.12, "k_mesh": [6, 2, 1], "largest_force_eV_per_angstrom": 0.103, "relaxation_settled": true, "thickest_mixed_layer_angstrom": 0.2, "contact_atoms": 64, "contact_atoms_over_3.6_angstrom_from_the_semiconductors": 40, "structure_from_the_learned_potential": {"lattice_angstrom": [[0.0, 5.45, 0.0], [-19.269, 0.0, 0.0], [5.1, -0.016, 38.354]], "species": ["Sn", "Sn", "Sn", "Sn", "Sn", "Nb", "Nb", "Sn", "Nb", "Nb", "Sn", "Sn", "Sn", "Ga", "P", "Ga", "P", "Nb", "Ga", "P", "Ga", "Ga", "P", "P", "P", "Ga", "P", "P", "P", "Ga", "P", "Ga", "Ga", "Ga", "Ga", "Ga", "Ga", "Ga", "Ga", "P", "P", "P", "P", "P", "Ga", "P", "Ga", "P", "Ga", "P", "Ga", "P", "Ga", "P", "Ga", "P", "Ga", "P", "Ga", "P", "Ga", "P", "Ga", "P", "Ga", "P", "Ga", "P", "Ga", "P", "Ga", "P", "Ga", "P", "Ga", "P", "Ga", "P", "Ga", "P", "Ga", "P", "Ga", "P", "Ga", "P", "Ga", "P", "Ga", "P", "Ga", "P", "Ga", "P", "Ga", "P", "Ga", "P", "Ga", "P", "Ga", "P", "Ga", "P", "Ga", "P", "Ga", "P", "Ga", "P", "Ga", "P", "Ga", "P", "P", "P", "P", "P", "P", "Ga", "Ga", "Ga", "Ga", "Ga", "Ga", "Ga", "Ga", "P", "Ga", "P", "P", "P", "Ga", "P", "P", "P", "Ga", "Ga", "P", "Ga", "Nb", "P", "Ga", "P", "Ga", "Sn", "Sn", "Sn", "Nb", "Sn", "Nb", "Nb", "Nb", "Sn", "Sn", "Sn", "Sn", "Sn", "Sn", "Sn", "Nb", "Nb", "Nb", "Nb", "Sn", "Sn", "Sn", "Sn", "Sn", "Sn", "Sn", "Sn", "Nb", "Nb", "Sn", "Sn", "Nb", "Nb", "Sn", "Sn", "Sn", "Sn", "Sn", "Sn", "Nb", "Nb", "Nb", "Nb", "Sn", "Sn", "Sn", "Sn", "Sn", "Sn"], "cartesian_positions_angstrom": [[-16.967, 4.73, -15.071], [-7.331, 2.38, -15.134], [-13.618, 3.358, -14.463], [-10.488, 3.678, -14.384], [-4.173, 0.837, -14.12], [-9.674, 0.956, -14.234], [-4.958, 3.578, -14.085], [-1.152, 0.929, -13.929], [-0.064, 3.558, -13.986], [-14.637, 0.638, -13.92], [-17.085, 1.924, -13.694], [-7.243, 5.142, -13.574], [-12.142, 0.443, -12.846], [-9.568, 2.398, -11.837], [-3.825, 3.972, -11.759], [-5.687, 2.43, -11.725], [-15.32, 4.506, -11.739], [-9.642, 5.161, -11.743], [-1.801, 2.772, -11.675], [-0.013, 4.413, -11.637], [-13.863, 2.579, -11.676], [-17.285, 3.221, -11.398], [-7.634, 3.841, -11.278], [-11.68, 3.82, -11.234], [-1.944, 1.414, -9.736], [-3.814, 5.36, -9.82], [-17.295, 1.544, -9.691], [-5.742, 1.265, -9.698], [-9.656, 1.249, -9.629], [-19.243, 5.645, -9.628], [-13.491, 1.433, -9.572], [-15.394, 5.546, -9.633], [-7.658, 5.395, -9.476], [-11.676, 5.388, -9.448], [-5.711, 2.674, -7.761], [-1.918, 2.75, -7.768], [-17.341, 2.782, -7.69], [-9.634, 2.704, -7.668], [-13.529, 2.75, -7.649], [-3.834, 4.1, -7.79], [0.007, 4.15, -7.765], [-15.431, 4.145, -7.715], [-7.674, 3.995, -7.639], [-11.565, 4.041, -7.578], [-11.566, 0.018, -5.725], [-13.503, 1.357, -5.76], [-7.675, -0.016, -5.76], [-9.617, 1.326, -5.773], [-3.83, -0.014, -5.808], [-5.754, 1.348, -5.804], [-0.009, 0.011, -5.786], [-1.922, 1.386, -5.819], [-15.434, 0.015, -5.766], [-17.356, 1.382, -5.789], [-9.634, 2.725, -3.854], [-11.561, 4.088, -3.854], [-5.781, 2.725, -3.854], [-7.708, 4.088, -3.854], [-1.927, 2.725, -3.854], [-3.854, 4.088, -3.854], [-17.342, 2.725, -3.854], [0.0, 4.088, -3.854], [-13.488, 2.725, -3.854], [-15.415, 4.088, -3.854], [-7.708, 0.0, -1.927], [-9.634, 1.362, -1.927], [-3.854, 0.0, -1.927], [-5.781, 1.362, -1.927], [-19.269, 0.0, -1.927], [-1.927, 1.362, -1.927], [-15.415, 0.0, -1.927], [-17.342, 1.362, -1.927], [-11.561, 0.0, -1.927], [-13.488, 1.362, -1.927], [-5.781, 2.725, 0.0], [-7.708, 4.088, 0.0], [-1.927, 2.725, 0.0], [-3.854, 4.088, 0.0], [-17.342, 2.725, 0.0], [0.0, 4.088, 0.0], [-13.488, 2.725, 0.0], [-15.415, 4.088, 0.0], [-9.634, 2.725, 0.0], [-11.561, 4.088, 0.0], [-3.854, 0.0, 1.927], [-5.781, 1.362, 1.927], [-19.269, 0.0, 1.927], [-1.927, 1.362, 1.927], [-15.415, 0.0, 1.927], [-17.342, 1.362, 1.927], [-11.561, 0.0, 1.927], [-13.488, 1.362, 1.927], [-7.708, 0.0, 1.927], [-9.634, 1.362, 1.927], [-1.927, 2.725, 3.854], [-3.854, 4.088, 3.854], [-17.342, 2.725, 3.854], [0.0, 4.088, 3.854], [-13.488, 2.725, 3.854], [-15.415, 4.088, 3.854], [-9.634, 2.725, 3.854], [-11.561, 4.088, 3.854], [-5.781, 2.725, 3.854], [-7.708, 4.088, 3.854], [0.009, 0.008, 5.788], [-1.912, 1.379, 5.788], [-15.438, -0.017, 5.81], [-17.346, 1.382, 5.817], [-11.593, -0.019, 5.762], [-13.515, 1.345, 5.802], [-7.703, 0.014, 5.728], [-9.652, 1.323, 5.772], [-3.832, 0.012, 5.768], [-5.766, 1.354, 5.758], [-7.704, 4.036, 7.582], [-11.595, 3.989, 7.639], [-3.836, 4.138, 7.714], [-19.275, 4.141, 7.763], [-15.434, 4.09, 7.787], [-5.739, 2.746, 7.646], [-9.635, 2.699, 7.667], [-1.926, 2.773, 7.693], [-13.556, 2.665, 7.762], [-17.35, 2.74, 7.768], [-7.592, 5.386, 9.45], [-11.608, 5.381, 9.48], [-3.87, 5.533, 9.635], [-5.773, 1.421, 9.564], [-0.026, 5.632, 9.626], [-9.617, 1.242, 9.629], [-13.527, 1.247, 9.693], [-1.972, 1.532, 9.691], [-15.455, 5.342, 9.82], [-17.325, 1.397, 9.732], [-7.592, 3.812, 11.238], [-11.634, 3.829, 11.281], [-1.983, 3.208, 11.401], [-5.428, 2.576, 11.66], [-19.253, 4.398, 11.636], [-17.472, 2.755, 11.67], [-9.62, 5.151, 11.745], [-3.95, 4.489, 11.738], [-13.584, 2.414, 11.718], [-15.444, 3.95, 11.76], [-9.707, 2.386, 11.837], [-7.121, 0.45, 12.848], [-12.032, 5.14, 13.564], [-2.178, 1.906, 13.692], [-4.624, 0.62, 13.928], [-18.129, 0.908, 13.909], [-19.204, 3.539, 13.986], [-14.307, 3.569, 14.08], [-9.594, 0.941, 14.235], [-15.107, 0.827, 14.127], [-8.778, 3.664, 14.38], [-5.65, 3.344, 14.46], [-11.934, 2.372, 15.124], [-2.293, 4.712, 15.069], [-16.73, 3.547, 15.665], [-7.093, 0.821, 15.951], [-14.366, 2.265, 16.712], [-4.697, 4.884, 16.661], [-9.507, 2.209, 16.76], [-19.046, 4.916, 16.541], [-0.656, 2.198, 16.6], [-10.457, 4.962, 16.772], [-3.752, 2.129, 16.607], [-13.559, 4.985, 16.684], [-16.711, 0.88, 17.406], [-7.087, 3.542, 17.565], [-11.953, 2.189, 18.425], [-2.214, 4.91, 18.282], [-14.335, 0.827, 19.245], [-4.609, 3.549, 19.129], [-5.541, 0.823, 19.131], [-15.208, 3.55, 19.278], [-19.096, 0.827, 19.111], [-9.555, 3.548, 19.218], [-8.631, 0.824, 19.219], [-18.235, 3.552, 19.078], [-11.952, 4.907, 20.068], [-2.214, 2.185, 19.924], [-16.719, 0.874, 20.948], [-7.077, 3.543, 20.784], [-14.384, 4.915, 21.815], [-4.66, 2.212, 21.586], [-9.47, 4.88, 21.686], [-19.065, 2.256, 21.637], [-0.62, 4.979, 21.667], [-10.42, 2.126, 21.746], [-3.711, 4.962, 21.579], [-13.513, 2.195, 21.755], [-16.702, 3.548, 22.687], [-7.072, 0.821, 22.395]]}, "structure_relaxed_in_r2scan": {"lattice_angstrom": [[0.0, 5.45, 0.0], [-19.269, 0.0, 0.0], [5.136, -0.038, 38.445]], "species": ["Sn", "Sn", "Sn", "Sn", "Sn", "Nb", "Nb", "Sn", "Nb", "Nb", "Sn", "Sn", "Sn", "Ga", "P", "Ga", "P", "Nb", "Ga", "P", "Ga", "Ga", "P", "P", "P", "Ga", "P", "P", "P", "Ga", "P", "Ga", "Ga", "Ga", "Ga", "Ga", "Ga", "Ga", "Ga", "P", "P", "P", "P", "P", "Ga", "P", "Ga", "P", "Ga", "P", "Ga", "P", "Ga", "P", "Ga", "P", "Ga", "P", "Ga", "P", "Ga", "P", "Ga", "P", "Ga", "P", "Ga", "P", "Ga", "P", "Ga", "P", "Ga", "P", "Ga", "P", "Ga", "P", "Ga", "P", "Ga", "P", "Ga", "P", "Ga", "P", "Ga", "P", "Ga", "P", "Ga", "P", "Ga", "P", "Ga", "P", "Ga", "P", "Ga", "P", "Ga", "P", "Ga", "P", "Ga", "P", "Ga", "P", "Ga", "P", "Ga", "P", "Ga", "P", "P", "P", "P", "P", "P", "Ga", "Ga", "Ga", "Ga", "Ga", "Ga", "Ga", "Ga", "P", "Ga", "P", "P", "P", "Ga", "P", "P", "P", "Ga", "Ga", "P", "Ga", "Nb", "P", "Ga", "P", "Ga", "Sn", "Sn", "Sn", "Nb", "Sn", "Nb", "Nb", "Nb", "Sn", "Sn", "Sn", "Sn", "Sn", "Sn", "Sn", "Nb", "Nb", "Nb", "Nb", "Sn", "Sn", "Sn", "Sn", "Sn", "Sn", "Sn", "Sn", "Nb", "Nb", "Sn", "Sn", "Nb", "Nb", "Sn", "Sn", "Sn", "Sn", "Sn", "Sn", "Nb", "Nb", "Nb", "Nb", "Sn", "Sn", "Sn", "Sn", "Sn", "Sn"], "cartesian_positions_angstrom": [[-17.022, 4.808, -15.095], [-7.362, 2.384, -15.202], [-13.68, 3.4, -14.508], [-10.589, 3.63, -14.42], [-4.229, 0.868, -14.243], [-9.687, 0.898, -14.223], [-4.962, 3.604, -14.126], [-1.09, 0.996, -13.987], [-0.123, 3.616, -14.015], [-14.677, 0.683, -13.986], [-17.107, 2.0, -13.724], [-7.254, 5.117, -13.614], [-12.186, 0.456, -12.914], [-9.501, 2.35, -11.952], [-3.759, 3.918, -11.795], [-5.643, 2.422, -11.772], [-15.337, 4.51, -11.738], [-9.641, 5.056, -11.794], [-1.774, 2.693, -11.618], [-0.007, 4.307, -11.578], [-13.86, 2.607, -11.665], [-17.265, 3.171, -11.359], [-7.582, 3.855, -11.283], [-11.74, 3.906, -11.241], [-1.932, 1.362, -9.688], [-3.803, 5.316, -9.852], [-17.299, 1.507, -9.648], [-5.721, 1.261, -9.729], [-9.658, 1.294, -9.68], [-19.235, 5.592, -9.626], [-13.52, 1.46, -9.561], [-15.402, 5.534, -9.63], [-7.666, 5.423, -9.513], [-11.685, 5.446, -9.462], [-5.707, 2.669, -7.788], [-1.916, 2.737, -7.758], [-17.34, 2.774, -7.681], [-9.634, 2.707, -7.7], [-13.527, 2.775, -7.646], [-3.831, 4.091, -7.794], [0.008, 4.133, -7.743], [-15.432, 4.149, -7.702], [-7.673, 4.01, -7.667], [-11.561, 4.069, -7.6], [-11.558, 0.023, -5.734], [-13.495, 1.368, -5.759], [-7.678, -0.017, -5.775], [-9.614, 1.343, -5.781], [-3.838, -0.018, -5.821], [-5.759, 1.355, -5.81], [-0.01, 0.006, -5.788], [-1.927, 1.378, -5.806], [-15.429, 0.022, -5.766], [-17.353, 1.379, -5.776], [-9.634, 2.725, -3.854], [-11.561, 4.088, -3.854], [-5.781, 2.725, -3.854], [-7.708, 4.088, -3.854], [-1.927, 2.725, -3.854], [-3.854, 4.088, -3.854], [-17.342, 2.725, -3.854], [0.0, 4.088, -3.854], [-13.488, 2.725, -3.854], [-15.415, 4.088, -3.854], [-7.708, 0.0, -1.927], [-9.634, 1.362, -1.927], [-3.854, 0.0, -1.927], [-5.781, 1.362, -1.927], [-19.269, 0.0, -1.927], [-1.927, 1.362, -1.927], [-15.415, 0.0, -1.927], [-17.342, 1.362, -1.927], [-11.561, 0.0, -1.927], [-13.488, 1.362, -1.927], [-5.781, 2.725, 0.0], [-7.708, 4.088, 0.0], [-1.927, 2.725, 0.0], [-3.854, 4.088, 0.0], [-17.342, 2.725, 0.0], [0.0, 4.088, 0.0], [-13.488, 2.725, 0.0], [-15.415, 4.088, 0.0], [-9.634, 2.725, 0.0], [-11.561, 4.088, 0.0], [-3.854, 0.0, 1.927], [-5.781, 1.362, 1.927], [-19.269, 0.0, 1.927], [-1.927, 1.362, 1.927], [-15.415, 0.0, 1.927], [-17.342, 1.362, 1.927], [-11.561, 0.0, 1.927], [-13.488, 1.362, 1.927], [-7.708, 0.0, 1.927], [-9.634, 1.362, 1.927], [-1.927, 2.725, 3.854], [-3.854, 4.088, 3.854], [-17.342, 2.725, 3.854], [0.0, 4.088, 3.854], [-13.488, 2.725, 3.854], [-15.415, 4.088, 3.854], [-9.634, 2.725, 3.854], [-11.561, 4.088, 3.854], [-5.781, 2.725, 3.854], [-7.708, 4.088, 3.854], [0.009, 0.003, 5.786], [-1.916, 1.375, 5.773], [-15.431, -0.021, 5.819], [-17.342, 1.374, 5.801], [-11.59, -0.019, 5.773], [-13.51, 1.351, 5.805], [-7.711, 0.021, 5.732], [-9.655, 1.338, 5.777], [-3.839, 0.019, 5.765], [-5.774, 1.364, 5.756], [-7.708, 4.061, 7.593], [-11.596, 4.001, 7.658], [-3.836, 4.142, 7.698], [-19.278, 4.125, 7.737], [-15.438, 4.083, 7.786], [-5.741, 2.77, 7.641], [-9.635, 2.7, 7.695], [-1.929, 2.767, 7.677], [-13.562, 2.662, 7.781], [-17.354, 2.73, 7.752], [-7.583, 5.437, 9.454], [-11.603, 5.412, 9.502], [-3.865, 5.524, 9.624], [-5.748, 1.448, 9.551], [-0.035, 5.584, 9.617], [-9.611, 1.282, 9.671], [-13.549, 1.247, 9.716], [-1.97, 1.499, 9.643], [-15.467, 5.304, 9.843], [-17.337, 1.35, 9.676], [-7.53, 3.89, 11.226], [-11.692, 3.836, 11.264], [-2.002, 3.162, 11.353], [-5.413, 2.594, 11.651], [-19.258, 4.294, 11.565], [-17.496, 2.675, 11.607], [-9.631, 5.032, 11.775], [-3.934, 4.494, 11.73], [-13.628, 2.404, 11.758], [-15.512, 3.9, 11.781], [-9.78, 2.329, 11.942], [-7.088, 0.44, 12.896], [-12.02, 5.088, 13.597], [-2.172, 1.971, 13.706], [-4.601, 0.657, 13.975], [-18.185, 0.967, 13.965], [-19.158, 3.584, 13.996], [-14.313, 3.579, 14.11], [-9.588, 0.871, 14.205], [-15.048, 0.842, 14.217], [-8.685, 3.603, 14.401], [-5.603, 3.374, 14.49], [-11.915, 2.352, 15.179], [-2.257, 4.778, 15.077], [-16.719, 3.56, 15.689], [-7.065, 0.843, 15.976], [-14.345, 2.255, 16.739], [-4.664, 4.927, 16.684], [-9.494, 2.21, 16.786], [-19.027, 4.948, 16.568], [-0.658, 2.237, 16.637], [-10.433, 4.95, 16.77], [-3.716, 2.175, 16.692], [-13.526, 4.977, 16.757], [-16.691, 0.88, 17.45], [-7.065, 3.564, 17.57], [-11.926, 2.208, 18.437], [-2.195, 4.932, 18.291], [-14.328, 0.857, 19.277], [-4.604, 3.591, 19.187], [-5.546, 0.865, 19.156], [-15.194, 3.584, 19.304], [-19.084, 0.858, 19.143], [-9.539, 3.593, 19.238], [-8.598, 0.866, 19.269], [-18.221, 3.584, 19.115], [-11.949, 4.932, 20.131], [-2.218, 2.206, 19.986], [-16.72, 0.877, 20.968], [-7.078, 3.559, 20.855], [-14.385, 4.944, 21.854], [-4.649, 2.202, 21.64], [-9.48, 4.922, 21.742], [-19.066, 2.249, 21.684], [-0.617, 4.969, 21.662], [-10.428, 2.17, 21.73], [-3.71, 4.944, 21.656], [-13.489, 2.231, 21.787], [-16.692, 3.554, 22.732], [-7.076, 0.835, 22.45]]}}, {"contact_face": "(001)", "contact_strains_percent": [-2.4, -4.4], "area_angstrom2": 105.0, "formula": "Ga70Nb24P71Sn56", "electron_barrier_eV": 1.47, "hole_barrier_eV": 0.76, "interface_energy_J_per_m2": 1.05, "k_mesh": [6, 2, 1], "largest_force_eV_per_angstrom": 0.162, "relaxation_settled": true, "thickest_mixed_layer_angstrom": 0.0, "contact_atoms": 80, "contact_atoms_over_3.6_angstrom_from_the_semiconductors": 63, "structure_from_the_learned_potential": {"lattice_angstrom": [[0.0, 5.45, 0.0], [-19.269, 0.0, 0.0], [7.858, 0.02, 44.501]], "species": ["Nb", "Nb", "Nb", "Nb", "Nb", "Nb", "Nb", "Nb", "Sn", "Sn", "Sn", "Sn", "Sn", "Sn", "Sn", "Sn", "Sn", "Sn", "Sn", "Sn", "P", "P", "P", "P", "P", "Ga", "P", "Ga", "Ga", "Ga", "Ga", "Ga", "Ga", "Ga", "P", "P", "Ga", "Ga", "P", "P", "P", "P", "P", "P", "P", "P", "Ga", "Ga", "Ga", "Ga", "Ga", "Ga", "Ga", "Ga", "Ga", "Ga", "P", "P", "P", "P", "P", "Ga", "P", "Ga", "P", "Ga", "P", "Ga", "P", "Ga", "P", "Ga", "P", "Ga", "P", "Ga", "P", "Ga", "P", "Ga", "P", "Ga", "P", "Ga", "P", "Ga", "P", "Ga", "P", "Ga", "P", "Ga", "P", "Ga", "P", "Ga", "P", "Ga", "P", "Ga", "P", "Ga", "P", "Ga", "P", "Ga", "P", "Ga", "P", "Ga", "P", "Ga", "P", "Ga", "P", "Ga", "P", "Ga", "P", "Ga", "P", "Ga", "P", "Ga", "P", "Ga", "P", "Ga", "P", "Ga", "P", "P", "P", "P", "P", "P", "Ga", "Ga", "Ga", "Ga", "Ga", "Ga", "Ga", "Ga", "Ga", "P", "P", "P", "P", "P", "Ga", "Ga", "Ga", "Ga", "Ga", "P", "P", "P", "P", "Ga", "P", "Sn", "Sn", "Sn", "Sn", "Sn", "Sn", "Sn", "Sn", "Sn", "Sn", "Sn", "Sn", "Nb", "Nb", "Nb", "Nb", "Nb", "Nb", "Nb", "Nb", "Sn", "Sn", "Sn", "Sn", "Sn", "Sn", "Sn", "Sn", "Sn", "Sn", "Sn", "Sn", "Sn", "Sn", "Sn", "Sn", "Nb", "Nb", "Nb", "Nb", "Nb", "Nb", "Nb", "Nb", "Sn", "Sn", "Sn", "Sn", "Sn", "Sn", "Sn", "Sn", "Sn", "Sn", "Sn", "Sn", "Sn", "Sn", "Sn", "Sn"], "cartesian_positions_angstrom": [[-8.416, 3.229, -18.501], [-6.11, 1.763, -18.543], [-3.721, 0.482, -18.394], [-18.164, 3.242, -18.23], [-15.669, 1.932, -18.195], [-10.716, 4.732, -18.352], [-13.214, 0.585, -18.242], [-1.338, 4.572, -18.236], [-10.891, 2.028, -17.865], [-1.33, 1.834, -17.702], [-5.976, 4.44, -17.744], [-15.711, 4.708, -17.46], [-8.213, 0.828, -16.758], [-4.733, 2.052, -16.037], [-3.193, 4.469, -15.881], [-13.686, 2.303, -15.755], [-0.085, 4.31, -15.728], [-11.929, 4.552, -15.797], [-17.179, 2.273, -15.651], [-9.012, 3.717, -15.563], [-15.474, 4.027, -15.035], [-5.732, 1.269, -13.72], [-1.838, 1.557, -13.613], [-9.695, 1.561, -13.604], [-17.353, 1.249, -13.353], [-7.862, 5.525, -13.613], [-13.523, 1.356, -13.366], [-3.658, 5.53, -13.466], [-0.1, 5.492, -13.34], [-11.537, 5.555, -13.394], [-15.384, 5.43, -13.18], [-5.756, 2.736, -11.766], [-1.909, 2.677, -11.58], [-9.609, 2.741, -11.589], [-3.813, 4.075, -11.628], [-7.686, 4.117, -11.679], [-17.361, 2.745, -11.495], [-13.468, 2.774, -11.491], [-0.018, 4.076, -11.49], [-11.53, 4.115, -11.538], [-15.42, 4.052, -11.347], [-5.766, 1.39, -9.764], [-1.938, 1.347, -9.632], [-9.6, 1.375, -9.659], [-17.356, 1.361, -9.583], [-13.46, 1.37, -9.591], [-7.672, 5.455, -9.708], [-3.864, 5.434, -9.684], [-0.015, 5.447, -9.582], [-11.526, 5.467, -9.609], [-15.409, 5.489, -9.507], [-5.776, 2.716, -7.778], [-1.947, 2.72, -7.715], [-9.602, 2.728, -7.723], [-17.349, 2.743, -7.672], [-13.464, 2.744, -7.676], [-7.686, 4.102, -7.756], [-3.866, 4.093, -7.733], [-0.014, 4.081, -7.675], [-11.533, 4.093, -7.696], [-15.406, 4.087, -7.635], [-11.54, 0.008, -5.773], [-13.473, 1.363, -5.77], [-7.691, -0.005, -5.798], [-9.614, 1.368, -5.79], [-3.864, -0.004, -5.792], [-5.779, 1.375, -5.815], [-0.013, 0.008, -5.767], [-1.94, 1.365, -5.782], [-15.41, 0.019, -5.745], [-17.347, 1.36, -5.768], [-9.634, 2.725, -3.854], [-11.561, 4.088, -3.854], [-5.781, 2.725, -3.854], [-7.708, 4.088, -3.854], [-1.927, 2.725, -3.854], [-3.854, 4.088, -3.854], [-17.342, 2.725, -3.854], [0.0, 4.088, -3.854], [-13.488, 2.725, -3.854], [-15.415, 4.088, -3.854], [-7.708, 0.0, -1.927], [-9.634, 1.362, -1.927], [-3.854, 0.0, -1.927], [-5.781, 1.362, -1.927], [-19.269, 0.0, -1.927], [-1.927, 1.362, -1.927], [-15.415, 0.0, -1.927], [-17.342, 1.362, -1.927], [-11.561, 0.0, -1.927], [-13.488, 1.362, -1.927], [-5.781, 2.725, 0.0], [-7.708, 4.088, 0.0], [-1.927, 2.725, 0.0], [-3.854, 4.088, 0.0], [-17.342, 2.725, 0.0], [0.0, 4.088, 0.0], [-13.488, 2.725, 0.0], [-15.415, 4.088, 0.0], [-9.634, 2.725, 0.0], [-11.561, 4.088, 0.0], [-3.854, 0.0, 1.927], [-5.781, 1.362, 1.927], [-19.269, 0.0, 1.927], [-1.927, 1.362, 1.927], [-15.415, 0.0, 1.927], [-17.342, 1.362, 1.927], [-11.561, 0.0, 1.927], [-13.488, 1.362, 1.927], [-7.708, 0.0, 1.927], [-9.634, 1.362, 1.927], [-1.927, 2.725, 3.854], [-3.854, 4.088, 3.854], [-17.342, 2.725, 3.854], [0.0, 4.088, 3.854], [-13.488, 2.725, 3.854], [-15.415, 4.088, 3.854], [-9.634, 2.725, 3.854], [-11.561, 4.088, 3.854], [-5.781, 2.725, 3.854], [-7.708, 4.088, 3.854], [-0.005, 0.009, 5.76], [-1.942, 1.345, 5.748], [-15.408, -0.002, 5.78], [-17.339, 1.352, 5.759], [-11.551, -0.012, 5.796], [-13.48, 1.353, 5.775], [-7.715, -0.006, 5.811], [-9.633, 1.368, 5.806], [-3.877, -0.003, 5.78], [-5.798, 1.37, 5.786], [-0.02, 4.063, 7.645], [-11.562, 4.071, 7.729], [-3.863, 4.086, 7.698], [-15.414, 4.071, 7.7], [-7.716, 4.12, 7.794], [-1.946, 2.716, 7.646], [-17.348, 2.728, 7.666], [-5.8, 2.732, 7.72], [-13.495, 2.698, 7.71], [-9.62, 2.723, 7.756], [-19.279, 5.406, 9.557], [-11.57, 5.451, 9.649], [-3.823, 5.461, 9.626], [-15.487, 5.399, 9.651], [-17.384, 1.308, 9.543], [-1.904, 1.38, 9.566], [-13.526, 1.317, 9.631], [-5.754, 1.361, 9.641], [-9.643, 1.386, 9.724], [-7.698, 5.47, 9.787], [-13.514, 2.785, 11.453], [-2.002, 2.888, 11.367], [-5.584, 2.827, 11.453], [-9.809, 2.808, 11.648], [-15.609, 3.877, 11.5], [-19.23, 4.068, 11.508], [-11.677, 4.261, 11.655], [-3.79, 4.326, 11.645], [-17.546, 2.42, 11.584], [-7.661, 4.006, 11.724], [-18.497, 0.278, 13.375], [-1.912, 1.597, 13.654], [-10.935, 0.986, 13.555], [-15.535, 4.885, 13.828], [-13.941, 1.78, 13.834], [-5.05, 1.763, 13.842], [-6.566, 4.784, 13.994], [-9.996, 3.54, 14.702], [-3.105, 4.593, 15.532], [-12.695, 4.722, 15.75], [-7.774, 1.728, 15.698], [-17.461, 2.053, 15.66], [-17.436, 4.747, 16.041], [-0.655, 0.605, 16.075], [-3.126, 1.884, 16.15], [-14.984, 3.282, 16.228], [-12.488, 1.978, 16.288], [-5.51, 3.237, 16.337], [-7.902, 4.495, 16.499], [-10.211, 0.48, 16.444], [-10.204, 3.187, 17.67], [-5.463, 0.499, 17.345], [-0.651, 3.346, 16.999], [-15.03, 0.585, 17.249], [-11.826, 0.542, 18.854], [-7.008, 3.216, 18.911], [-2.217, 0.562, 18.644], [-16.641, 3.34, 18.624], [-13.444, 3.258, 18.785], [-8.622, 0.506, 18.928], [-3.844, 3.251, 18.711], [-18.307, 0.553, 18.587], [-15.033, 0.538, 20.263], [-10.228, 3.26, 20.586], [-5.455, 0.546, 20.386], [-0.623, 3.284, 20.134], [-12.659, 4.624, 21.24], [-7.825, 1.897, 21.332], [-3.028, 4.642, 21.104], [-17.466, 1.91, 21.009], [-12.665, 1.897, 21.318], [-7.819, 4.625, 21.422], [-3.017, 1.918, 21.187], [-17.468, 4.631, 21.097], [-15.095, 3.263, 22.054], [-10.255, 0.54, 22.27], [-5.389, 3.266, 22.186], [-0.597, 0.549, 21.862], [-13.487, 0.506, 23.703], [-8.641, 3.272, 23.838], [-3.834, 0.555, 23.649], [-18.253, 3.243, 23.507], [-11.859, 3.266, 23.756], [-7.015, 0.586, 23.828], [-2.182, 3.3, 23.575], [-16.65, 0.499, 23.53], [-15.098, 3.223, 25.093], [-10.254, 0.534, 25.366], [-5.449, 3.369, 25.254], [-0.565, 0.501, 24.78]]}, "structure_relaxed_in_r2scan": {"lattice_angstrom": [[0.0, 5.45, 0.0], [-19.269, 0.0, 0.0], [7.864, 0.005, 44.532]], "species": ["Nb", "Nb", "Nb", "Nb", "Nb", "Nb", "Nb", "Nb", "Sn", "Sn", "Sn", "Sn", "Sn", "Sn", "Sn", "Sn", "Sn", "Sn", "Sn", "Sn", "P", "P", "P", "P", "P", "Ga", "P", "Ga", "Ga", "Ga", "Ga", "Ga", "Ga", "Ga", "P", "P", "Ga", "Ga", "P", "P", "P", "P", "P", "P", "P", "P", "Ga", "Ga", "Ga", "Ga", "Ga", "Ga", "Ga", "Ga", "Ga", "Ga", "P", "P", "P", "P", "P", "Ga", "P", "Ga", "P", "Ga", "P", "Ga", "P", "Ga", "P", "Ga", "P", "Ga", "P", "Ga", "P", "Ga", "P", "Ga", "P", "Ga", "P", "Ga", "P", "Ga", "P", "Ga", "P", "Ga", "P", "Ga", "P", "Ga", "P", "Ga", "P", "Ga", "P", "Ga", "P", "Ga", "P", "Ga", "P", "Ga", "P", "Ga", "P", "Ga", "P", "Ga", "P", "Ga", "P", "Ga", "P", "Ga", "P", "Ga", "P", "Ga", "P", "Ga", "P", "Ga", "P", "Ga", "P", "Ga", "P", "P", "P", "P", "P", "P", "Ga", "Ga", "Ga", "Ga", "Ga", "Ga", "Ga", "Ga", "Ga", "P", "P", "P", "P", "P", "Ga", "Ga", "Ga", "Ga", "Ga", "P", "P", "P", "P", "Ga", "P", "Sn", "Sn", "Sn", "Sn", "Sn", "Sn", "Sn", "Sn", "Sn", "Sn", "Sn", "Sn", "Nb", "Nb", "Nb", "Nb", "Nb", "Nb", "Nb", "Nb", "Sn", "Sn", "Sn", "Sn", "Sn", "Sn", "Sn", "Sn", "Sn", "Sn", "Sn", "Sn", "Sn", "Sn", "Sn", "Sn", "Nb", "Nb", "Nb", "Nb", "Nb", "Nb", "Nb", "Nb", "Sn", "Sn", "Sn", "Sn", "Sn", "Sn", "Sn", "Sn", "Sn", "Sn", "Sn", "Sn", "Sn", "Sn", "Sn", "Sn"], "cartesian_positions_angstrom": [[-8.422, 3.263, -18.537], [-6.16, 1.732, -18.532], [-3.746, 0.467, -18.39], [-18.151, 3.244, -18.22], [-15.671, 1.926, -18.191], [-10.703, 4.771, -18.374], [-13.224, 0.59, -18.258], [-1.356, 4.55, -18.223], [-10.928, 2.086, -17.838], [-1.323, 1.814, -17.566], [-5.964, 4.393, -17.621], [-15.73, 4.714, -17.391], [-8.339, 0.746, -16.837], [-4.707, 2.033, -16.042], [-3.194, 4.447, -15.876], [-13.676, 2.257, -15.756], [-0.038, 4.366, -15.752], [-11.986, 4.538, -15.849], [-17.227, 2.227, -15.655], [-9.082, 3.628, -15.495], [-15.488, 3.944, -15.014], [-5.72, 1.266, -13.727], [-1.84, 1.582, -13.622], [-9.676, 1.538, -13.591], [-17.356, 1.224, -13.343], [-7.829, 5.521, -13.631], [-13.526, 1.349, -13.359], [-3.641, 5.534, -13.466], [-0.12, 5.497, -13.329], [-11.541, 5.556, -13.428], [-15.382, 5.403, -13.209], [-5.757, 2.728, -11.773], [-1.91, 2.681, -11.58], [-9.614, 2.75, -11.591], [-3.816, 4.072, -11.626], [-7.686, 4.117, -11.69], [-17.355, 2.737, -11.502], [-13.473, 2.779, -11.494], [-0.014, 4.068, -11.49], [-11.534, 4.119, -11.559], [-15.422, 4.056, -11.353], [-5.768, 1.392, -9.764], [-1.938, 1.344, -9.637], [-9.604, 1.375, -9.668], [-17.354, 1.361, -9.585], [-13.464, 1.371, -9.599], [-7.674, 5.457, -9.718], [-3.867, 5.434, -9.688], [-0.01, 5.447, -9.586], [-11.532, 5.469, -9.625], [-15.412, 5.486, -9.513], [-5.778, 2.716, -7.778], [-1.946, 2.715, -7.717], [-9.606, 2.727, -7.729], [-17.348, 2.74, -7.674], [-13.466, 2.741, -7.682], [-7.689, 4.102, -7.762], [-3.865, 4.092, -7.737], [-0.015, 4.078, -7.678], [-11.535, 4.092, -7.707], [-15.407, 4.085, -7.64], [-11.541, 0.004, -5.779], [-13.473, 1.362, -5.771], [-7.693, -0.006, -5.802], [-9.616, 1.369, -5.792], [-3.865, -0.006, -5.794], [-5.78, 1.374, -5.814], [-0.013, 0.004, -5.77], [-1.94, 1.363, -5.781], [-15.41, 0.016, -5.749], [-17.347, 1.358, -5.767], [-9.634, 2.725, -3.854], [-11.561, 4.088, -3.854], [-5.781, 2.725, -3.854], [-7.708, 4.088, -3.854], [-1.927, 2.725, -3.854], [-3.854, 4.088, -3.854], [-17.342, 2.725, -3.854], [0.0, 4.088, -3.854], [-13.488, 2.725, -3.854], [-15.415, 4.088, -3.854], [-7.708, 0.0, -1.927], [-9.634, 1.362, -1.927], [-3.854, 0.0, -1.927], [-5.781, 1.362, -1.927], [-19.269, 0.0, -1.927], [-1.927, 1.362, -1.927], [-15.415, 0.0, -1.927], [-17.342, 1.362, -1.927], [-11.561, 0.0, -1.927], [-13.488, 1.362, -1.927], [-5.781, 2.725, 0.0], [-7.708, 4.088, 0.0], [-1.927, 2.725, 0.0], [-3.854, 4.088, 0.0], [-17.342, 2.725, 0.0], [0.0, 4.088, 0.0], [-13.488, 2.725, 0.0], [-15.415, 4.088, 0.0], [-9.634, 2.725, 0.0], [-11.561, 4.088, 0.0], [-3.854, 0.0, 1.927], [-5.781, 1.362, 1.927], [-19.269, 0.0, 1.927], [-1.927, 1.362, 1.927], [-15.415, 0.0, 1.927], [-17.342, 1.362, 1.927], [-11.561, 0.0, 1.927], [-13.488, 1.362, 1.927], [-7.708, 0.0, 1.927], [-9.634, 1.362, 1.927], [-1.927, 2.725, 3.854], [-3.854, 4.088, 3.854], [-17.342, 2.725, 3.854], [0.0, 4.088, 3.854], [-13.488, 2.725, 3.854], [-15.415, 4.088, 3.854], [-9.634, 2.725, 3.854], [-11.561, 4.088, 3.854], [-5.781, 2.725, 3.854], [-7.708, 4.088, 3.854], [0.001, 0.016, 5.751], [-1.939, 1.35, 5.752], [-15.404, 0.002, 5.777], [-17.333, 1.358, 5.764], [-11.548, -0.008, 5.794], [-13.477, 1.359, 5.782], [-7.711, -0.001, 5.811], [-9.629, 1.376, 5.812], [-3.872, -0.001, 5.78], [-5.792, 1.376, 5.792], [-0.009, 4.073, 7.635], [-11.556, 4.082, 7.732], [-3.852, 4.096, 7.708], [-15.406, 4.081, 7.699], [-7.705, 4.132, 7.798], [-1.934, 2.728, 7.648], [-17.338, 2.742, 7.667], [-5.792, 2.743, 7.726], [-13.49, 2.71, 7.716], [-9.61, 2.738, 7.763], [-19.25, 5.429, 9.533], [-11.555, 5.48, 9.638], [-3.806, 5.48, 9.628], [-15.469, 5.41, 9.646], [-17.357, 1.324, 9.544], [-1.883, 1.391, 9.57], [-13.516, 1.337, 9.645], [-5.738, 1.374, 9.647], [-9.623, 1.403, 9.734], [-7.682, 5.478, 9.795], [-13.502, 2.823, 11.467], [-1.998, 2.912, 11.362], [-5.55, 2.842, 11.468], [-9.759, 2.816, 11.674], [-15.599, 3.895, 11.499], [-19.2, 4.046, 11.448], [-11.637, 4.259, 11.624], [-3.767, 4.365, 11.661], [-17.514, 2.387, 11.623], [-7.636, 4.015, 11.732], [-18.554, 0.176, 13.361], [-1.839, 1.686, 13.685], [-10.969, 0.882, 13.47], [-15.508, 4.902, 13.844], [-13.936, 1.789, 13.856], [-5.036, 1.727, 13.842], [-6.552, 4.769, 14.002], [-10.115, 3.438, 14.768], [-3.106, 4.56, 15.4], [-12.734, 4.764, 15.713], [-7.767, 1.692, 15.63], [-17.465, 2.046, 15.493], [-17.422, 4.736, 16.023], [-0.637, 0.574, 16.096], [-3.136, 1.842, 16.134], [-14.994, 3.281, 16.235], [-12.496, 1.998, 16.322], [-5.525, 3.213, 16.336], [-7.939, 4.472, 16.492], [-10.222, 0.501, 16.456], [-10.249, 3.223, 17.699], [-5.482, 0.474, 17.321], [-0.65, 3.313, 16.91], [-15.037, 0.576, 17.252], [-11.833, 0.543, 18.863], [-7.028, 3.208, 18.92], [-2.208, 0.541, 18.626], [-16.627, 3.297, 18.618], [-13.456, 3.264, 18.806], [-8.646, 0.497, 18.944], [-3.879, 3.257, 18.707], [-18.322, 0.552, 18.57], [-15.029, 0.535, 20.263], [-10.236, 3.259, 20.586], [-5.472, 0.535, 20.364], [-0.633, 3.265, 20.154], [-12.67, 4.62, 21.272], [-7.829, 1.889, 21.348], [-3.03, 4.641, 21.089], [-17.476, 1.895, 20.996], [-12.672, 1.897, 21.368], [-7.829, 4.618, 21.46], [-3.029, 1.914, 21.182], [-17.474, 4.617, 21.102], [-15.114, 3.254, 22.098], [-10.267, 0.526, 22.278], [-5.386, 3.267, 22.191], [-0.605, 0.546, 21.878], [-13.521, 0.515, 23.75], [-8.674, 3.28, 23.868], [-3.846, 0.559, 23.66], [-18.272, 3.231, 23.518], [-11.854, 3.247, 23.818], [-7.024, 0.56, 23.867], [-2.185, 3.302, 23.596], [-16.662, 0.486, 23.547], [-15.12, 3.19, 25.157], [-10.261, 0.519, 25.418], [-5.449, 3.363, 25.282], [-0.617, 0.537, 24.762]]}}, {"contact_face": "(001)", "contact_strains_percent": [-2.5, -4.4], "area_angstrom2": 105.0, "formula": "Ga75Nb24P77Sn56", "electron_barrier_eV": 1.44, "hole_barrier_eV": 0.8, "interface_energy_J_per_m2": 1.05, "k_mesh": [6, 2, 1], "largest_force_eV_per_angstrom": 0.097, "relaxation_settled": true, "thickest_mixed_layer_angstrom": 0.0, "contact_atoms": 80, "contact_atoms_over_3.6_angstrom_from_the_semiconductors": 62, "structure_from_the_learned_potential": {"lattice_angstrom": [[0.0, 5.45, 0.0], [-19.269, 0.0, 0.0], [6.197, -1.393, 46.563]], "species": ["Nb", "Nb", "Nb", "Nb", "Nb", "Nb", "Nb", "Nb", "Sn", "Sn", "Sn", "Sn", "Sn", "Sn", "Sn", "Sn", "Sn", "Sn", "Sn", "Sn", "P", "P", "P", "P", "P", "Ga", "P", "Ga", "Ga", "Ga", "Ga", "Ga", "Ga", "Ga", "P", "P", "Ga", "Ga", "P", "P", "P", "P", "P", "P", "P", "P", "Ga", "Ga", "Ga", "Ga", "Ga", "Ga", "Ga", "Ga", "Ga", "Ga", "P", "P", "P", "P", "P", "Ga", "P", "Ga", "P", "Ga", "P", "Ga", "P", "Ga", "P", "Ga", "P", "Ga", "P", "Ga", "P", "Ga", "P", "Ga", "P", "Ga", "P", "Ga", "P", "Ga", "P", "Ga", "P", "Ga", "P", "Ga", "P", "Ga", "P", "Ga", "P", "Ga", "P", "Ga", "P", "Ga", "P", "Ga", "P", "Ga", "P", "Ga", "P", "Ga", "P", "Ga", "P", "Ga", "P", "Ga", "P", "Ga", "P", "Ga", "P", "Ga", "P", "Ga", "P", "Ga", "P", "Ga", "P", "Ga", "P", "P", "P", "P", "P", "P", "Ga", "Ga", "Ga", "Ga", "Ga", "Ga", "Ga", "Ga", "Ga", "Ga", "P", "P", "P", "P", "P", "P", "P", "P", "Ga", "Ga", "P", "P", "Ga", "Ga", "Ga", "Ga", "Ga", "Ga", "P", "Ga", "Ga", "P", "P", "P", "P", "P", "Sn", "Sn", "Sn", "Sn", "Sn", "Sn", "Sn", "Sn", "Sn", "Sn", "Sn", "Sn", "Nb", "Nb", "Nb", "Nb", "Nb", "Nb", "Nb", "Nb", "Sn", "Sn", "Sn", "Sn", "Sn", "Sn", "Sn", "Sn", "Sn", "Sn", "Sn", "Sn", "Sn", "Sn", "Sn", "Sn", "Nb", "Nb", "Nb", "Nb", "Nb", "Nb", "Nb", "Nb", "Sn", "Sn", "Sn", "Sn", "Sn", "Sn", "Sn", "Sn", "Sn", "Sn", "Sn", "Sn", "Sn", "Sn", "Sn", "Sn"], "cartesian_positions_angstrom": [[-13.071, 1.749, -18.489], [-8.441, 4.748, -18.448], [-3.514, 1.93, -18.309], [-10.757, 3.243, -18.327], [-17.884, 4.568, -18.269], [-15.488, 0.477, -18.288], [-1.041, 3.24, -18.226], [-5.96, 0.597, -18.239], [-8.266, 2.049, -17.854], [-17.888, 1.832, -17.69], [-13.253, 4.413, -17.64], [-3.484, 4.702, -17.522], [-10.904, 0.664, -16.763], [-14.5, 2.039, -15.982], [-16.047, 4.446, -15.84], [-5.521, 2.306, -15.788], [-19.14, 4.315, -15.744], [-7.283, 4.556, -15.837], [-2.038, 2.268, -15.681], [-10.105, 3.518, -15.38], [-3.733, 4.036, -15.084], [-13.501, 1.254, -13.699], [-17.397, 1.556, -13.61], [-9.562, 1.527, -13.523], [-1.883, 1.248, -13.375], [-11.382, 5.468, -13.663], [-5.7, 1.366, -13.387], [-15.584, 5.528, -13.436], [-19.135, 5.491, -13.349], [-7.679, 5.552, -13.428], [-3.849, 5.422, -13.212], [-13.481, 2.726, -11.75], [-17.337, 2.674, -11.575], [-9.638, 2.761, -11.546], [-15.428, 4.064, -11.612], [-11.561, 4.124, -11.671], [-1.885, 2.74, -11.51], [-5.772, 2.774, -11.503], [-7.71, 4.126, -11.551], [-19.23, 4.074, -11.499], [-3.822, 4.055, -11.368], [-13.485, 1.39, -9.749], [-17.314, 1.344, -9.63], [-9.648, 1.373, -9.644], [-1.896, 1.36, -9.594], [-5.787, 1.374, -9.601], [-15.387, 5.431, -9.675], [-11.581, 5.456, -9.7], [-19.237, 5.445, -9.586], [-7.717, 5.47, -9.612], [-3.84, 5.487, -9.52], [-13.481, 2.718, -7.769], [-17.313, 2.717, -7.712], [-9.65, 2.73, -7.712], [-1.908, 2.741, -7.678], [-5.788, 2.744, -7.68], [-11.569, 4.1, -7.75], [-15.394, 4.091, -7.729], [-7.719, 4.093, -7.699], [-19.244, 4.079, -7.677], [-3.849, 4.088, -7.644], [-11.568, -0.005, -5.796], [-13.482, 1.372, -5.811], [-7.718, 0.007, -5.774], [-9.645, 1.367, -5.785], [-3.851, 0.017, -5.749], [-5.787, 1.363, -5.772], [0.018, 0.006, -5.769], [-1.916, 1.361, -5.771], [-15.399, -0.004, -5.79], [-17.324, 1.363, -5.779], [-9.634, 2.725, -3.854], [-11.561, 4.088, -3.854], [-5.781, 2.725, -3.854], [-7.708, 4.088, -3.854], [-1.927, 2.725, -3.854], [-3.854, 4.088, -3.854], [-17.342, 2.725, -3.854], [0.0, 4.088, -3.854], [-13.488, 2.725, -3.854], [-15.415, 4.088, -3.854], [-7.708, 0.0, -1.927], [-9.634, 1.362, -1.927], [-3.854, 0.0, -1.927], [-5.781, 1.362, -1.927], [-19.269, 0.0, -1.927], [-1.927, 1.362, -1.927], [-15.415, 0.0, -1.927], [-17.342, 1.362, -1.927], [-11.561, 0.0, -1.927], [-13.488, 1.362, -1.927], [-5.781, 2.725, 0.0], [-7.708, 4.088, 0.0], [-1.927, 2.725, 0.0], [-3.854, 4.088, 0.0], [-17.342, 2.725, 0.0], [0.0, 4.088, 0.0], [-13.488, 2.725, 0.0], [-15.415, 4.088, 0.0], [-9.634, 2.725, 0.0], [-11.561, 4.088, 0.0], [-3.854, 0.0, 1.927], [-5.781, 1.362, 1.927], [-19.269, 0.0, 1.927], [-1.927, 1.362, 1.927], [-15.415, 0.0, 1.927], [-17.342, 1.362, 1.927], [-11.561, 0.0, 1.927], [-13.488, 1.362, 1.927], [-7.708, 0.0, 1.927], [-9.634, 1.362, 1.927], [-1.927, 2.725, 3.854], [-3.854, 4.088, 3.854], [-17.342, 2.725, 3.854], [0.0, 4.088, 3.854], [-13.488, 2.725, 3.854], [-15.415, 4.088, 3.854], [-9.634, 2.725, 3.854], [-11.561, 4.088, 3.854], [-5.781, 2.725, 3.854], [-7.708, 4.088, 3.854], [-0.003, 0.014, 5.75], [-1.94, 1.358, 5.768], [-15.403, 0.002, 5.772], [-17.337, 1.357, 5.768], [-11.551, -0.008, 5.795], [-13.476, 1.359, 5.779], [-7.723, -0.009, 5.8], [-9.636, 1.369, 5.812], [-3.873, 0.004, 5.774], [-5.8, 1.364, 5.784], [-19.275, 4.078, 7.639], [-15.402, 4.071, 7.678], [-3.879, 4.084, 7.693], [-11.553, 4.084, 7.734], [-7.73, 4.093, 7.754], [-1.947, 2.736, 7.676], [-17.334, 2.731, 7.678], [-5.811, 2.722, 7.715], [-13.471, 2.708, 7.716], [-9.641, 2.71, 7.775], [-19.271, 5.474, 9.516], [-3.884, 5.459, 9.605], [-15.399, 5.43, 9.592], [-7.747, 5.443, 9.708], [-11.552, 5.42, 9.685], [-1.951, 1.358, 9.589], [-17.326, 1.346, 9.591], [-5.816, 1.361, 9.644], [-13.478, 1.333, 9.633], [-9.651, 1.378, 9.756], [-19.259, 4.037, 11.359], [-3.88, 4.103, 11.532], [-15.4, 4.058, 11.504], [-1.94, 2.757, 11.489], [-17.323, 2.723, 11.509], [-7.734, 4.11, 11.679], [-11.602, 4.05, 11.621], [-5.811, 2.744, 11.551], [-13.508, 2.656, 11.584], [-9.657, 2.714, 11.76], [-0.019, 5.399, 13.206], [-3.858, 5.533, 13.396], [-15.313, 5.47, 13.36], [-1.875, 1.337, 13.362], [-11.764, 5.508, 13.452], [-7.555, 5.476, 13.659], [-17.326, 1.229, 13.371], [-5.725, 1.519, 13.53], [-13.575, 1.535, 13.614], [-9.686, 1.243, 13.714], [-19.175, 4.007, 15.073], [-6.309, 3.522, 15.384], [-17.474, 2.247, 15.682], [-3.461, 4.521, 15.788], [-15.321, 4.3, 15.764], [-1.699, 2.277, 15.754], [-12.242, 4.431, 15.869], [-10.718, 2.006, 16.017], [-7.168, 0.645, 16.726], [-18.929, 4.683, 17.506], [-9.475, 4.38, 17.688], [-14.086, 1.809, 17.73], [-4.477, 2.002, 17.764], [-2.158, 0.565, 18.183], [-16.499, 3.218, 18.246], [-11.704, 0.445, 18.343], [-14.084, 4.546, 18.314], [-18.973, 1.908, 18.291], [-6.985, 3.181, 18.297], [-4.663, 4.701, 18.368], [-9.298, 1.709, 18.52], [-16.55, 0.488, 19.216], [-11.731, 3.162, 19.407], [-6.972, 0.437, 19.654], [-2.084, 3.32, 19.237], [-18.113, 3.244, 20.764], [-13.362, 0.452, 20.848], [-8.565, 3.185, 20.874], [-3.661, 0.507, 20.774], [-14.967, 3.229, 20.824], [-10.206, 0.431, 20.906], [-5.354, 3.213, 20.802], [-0.5, 0.55, 20.738], [-16.551, 0.508, 22.355], [-11.773, 3.188, 22.436], [-6.959, 0.479, 22.543], [-2.068, 3.242, 22.292], [-14.173, 1.847, 23.275], [-9.372, 4.541, 23.296], [-4.503, 1.865, 23.19], [-18.951, 4.613, 23.207], [-16.562, 3.234, 23.331], [-11.779, 0.463, 23.374], [-6.94, 3.195, 23.311], [-2.078, 0.528, 23.247], [-18.959, 1.887, 24.176], [-14.178, 4.577, 24.261], [-9.365, 1.824, 24.218], [-4.479, 4.578, 23.979], [-15.732, 1.867, 25.792], [-10.961, 4.532, 25.783], [-6.118, 1.846, 25.7], [-1.259, 4.601, 25.681], [-12.576, 1.852, 25.79], [-7.782, 4.514, 25.719], [-2.922, 1.882, 25.668], [-17.388, 4.63, 25.776], [-18.939, 1.964, 27.262], [-14.15, 4.569, 27.372], [-9.319, 1.804, 27.218], [-4.569, 4.554, 26.869]]}, "structure_relaxed_in_r2scan": {"lattice_angstrom": [[0.0, 5.45, 0.0], [-19.269, 0.0, 0.0], [6.215, -1.389, 46.582]], "species": ["Nb", "Nb", "Nb", "Nb", "Nb", "Nb", "Nb", "Nb", "Sn", "Sn", "Sn", "Sn", "Sn", "Sn", "Sn", "Sn", "Sn", "Sn", "Sn", "Sn", "P", "P", "P", "P", "P", "Ga", "P", "Ga", "Ga", "Ga", "Ga", "Ga", "Ga", "Ga", "P", "P", "Ga", "Ga", "P", "P", "P", "P", "P", "P", "P", "P", "Ga", "Ga", "Ga", "Ga", "Ga", "Ga", "Ga", "Ga", "Ga", "Ga", "P", "P", "P", "P", "P", "Ga", "P", "Ga", "P", "Ga", "P", "Ga", "P", "Ga", "P", "Ga", "P", "Ga", "P", "Ga", "P", "Ga", "P", "Ga", "P", "Ga", "P", "Ga", "P", "Ga", "P", "Ga", "P", "Ga", "P", "Ga", "P", "Ga", "P", "Ga", "P", "Ga", "P", "Ga", "P", "Ga", "P", "Ga", "P", "Ga", "P", "Ga", "P", "Ga", "P", "Ga", "P", "Ga", "P", "Ga", "P", "Ga", "P", "Ga", "P", "Ga", "P", "Ga", "P", "Ga", "P", "Ga", "P", "Ga", "P", "P", "P", "P", "P", "P", "Ga", "Ga", "Ga", "Ga", "Ga", "Ga", "Ga", "Ga", "Ga", "Ga", "P", "P", "P", "P", "P", "P", "P", "P", "Ga", "Ga", "P", "P", "Ga", "Ga", "Ga", "Ga", "Ga", "Ga", "P", "Ga", "Ga", "P", "P", "P", "P", "P", "Sn", "Sn", "Sn", "Sn", "Sn", "Sn", "Sn", "Sn", "Sn", "Sn", "Sn", "Sn", "Nb", "Nb", "Nb", "Nb", "Nb", "Nb", "Nb", "Nb", "Sn", "Sn", "Sn", "Sn", "Sn", "Sn", "Sn", "Sn", "Sn", "Sn", "Sn", "Sn", "Sn", "Sn", "Sn", "Sn", "Nb", "Nb", "Nb", "Nb", "Nb", "Nb", "Nb", "Nb", "Sn", "Sn", "Sn", "Sn", "Sn", "Sn", "Sn", "Sn", "Sn", "Sn", "Sn", "Sn", "Sn", "Sn", "Sn", "Sn"], "cartesian_positions_angstrom": [[-13.068, 1.738, -18.487], [-8.492, 4.748, -18.422], [-3.538, 1.931, -18.338], [-10.784, 3.246, -18.396], [-17.901, 4.556, -18.275], [-15.491, 0.458, -18.298], [-1.08, 3.236, -18.223], [-5.975, 0.597, -18.239], [-8.286, 2.055, -17.858], [-17.925, 1.814, -17.598], [-13.256, 4.396, -17.577], [-3.486, 4.716, -17.46], [-10.87, 0.695, -16.793], [-14.552, 2.036, -15.993], [-16.061, 4.45, -15.841], [-5.568, 2.261, -15.789], [-19.167, 4.36, -15.764], [-7.223, 4.574, -15.865], [-1.993, 2.24, -15.672], [-10.1, 3.611, -15.43], [-3.737, 3.955, -15.072], [-13.512, 1.253, -13.703], [-17.394, 1.574, -13.608], [-9.559, 1.529, -13.573], [-1.881, 1.227, -13.362], [-11.393, 5.493, -13.624], [-5.696, 1.367, -13.375], [-15.595, 5.528, -13.437], [-19.12, 5.493, -13.339], [-7.677, 5.562, -13.434], [-3.853, 5.397, -13.242], [-13.484, 2.72, -11.757], [-17.338, 2.68, -11.572], [-9.624, 2.752, -11.58], [-15.428, 4.062, -11.608], [-11.556, 4.112, -11.672], [-1.89, 2.736, -11.51], [-5.765, 2.781, -11.502], [-7.702, 4.125, -11.564], [-19.233, 4.07, -11.494], [-3.818, 4.062, -11.372], [-13.481, 1.39, -9.75], [-17.313, 1.342, -9.632], [-9.641, 1.375, -9.66], [-1.896, 1.364, -9.59], [-5.781, 1.376, -9.603], [-15.382, 5.433, -9.678], [-11.574, 5.458, -9.707], [-19.242, 5.447, -9.588], [-7.711, 5.47, -9.627], [-3.837, 5.489, -9.524], [-13.477, 2.719, -7.77], [-17.311, 2.715, -7.714], [-9.646, 2.729, -7.724], [-1.908, 2.742, -7.678], [-5.787, 2.743, -7.683], [-11.564, 4.103, -7.754], [-15.393, 4.09, -7.73], [-7.718, 4.096, -7.706], [-19.242, 4.079, -7.679], [-3.848, 4.089, -7.648], [-11.567, -0.004, -5.798], [-13.481, 1.374, -5.81], [-7.718, 0.006, -5.778], [-9.643, 1.369, -5.79], [-3.851, 0.015, -5.751], [-5.786, 1.364, -5.773], [0.019, 0.005, -5.77], [-1.916, 1.36, -5.77], [-15.397, -0.004, -5.791], [-17.322, 1.363, -5.78], [-9.634, 2.725, -3.854], [-11.561, 4.088, -3.854], [-5.781, 2.725, -3.854], [-7.708, 4.088, -3.854], [-1.927, 2.725, -3.854], [-3.854, 4.088, -3.854], [-17.342, 2.725, -3.854], [0.0, 4.088, -3.854], [-13.488, 2.725, -3.854], [-15.415, 4.088, -3.854], [-7.708, 0.0, -1.927], [-9.634, 1.362, -1.927], [-3.854, 0.0, -1.927], [-5.781, 1.362, -1.927], [-19.269, 0.0, -1.927], [-1.927, 1.362, -1.927], [-15.415, 0.0, -1.927], [-17.342, 1.362, -1.927], [-11.561, 0.0, -1.927], [-13.488, 1.362, -1.927], [-5.781, 2.725, 0.0], [-7.708, 4.088, 0.0], [-1.927, 2.725, 0.0], [-3.854, 4.088, 0.0], [-17.342, 2.725, 0.0], [0.0, 4.088, 0.0], [-13.488, 2.725, 0.0], [-15.415, 4.088, 0.0], [-9.634, 2.725, 0.0], [-11.561, 4.088, 0.0], [-3.854, 0.0, 1.927], [-5.781, 1.362, 1.927], [-19.269, 0.0, 1.927], [-1.927, 1.362, 1.927], [-15.415, 0.0, 1.927], [-17.342, 1.362, 1.927], [-11.561, 0.0, 1.927], [-13.488, 1.362, 1.927], [-7.708, 0.0, 1.927], [-9.634, 1.362, 1.927], [-1.927, 2.725, 3.854], [-3.854, 4.088, 3.854], [-17.342, 2.725, 3.854], [0.0, 4.088, 3.854], [-13.488, 2.725, 3.854], [-15.415, 4.088, 3.854], [-9.634, 2.725, 3.854], [-11.561, 4.088, 3.854], [-5.781, 2.725, 3.854], [-7.708, 4.088, 3.854], [-0.002, 0.014, 5.75], [-1.938, 1.359, 5.768], [-15.401, 0.002, 5.772], [-17.335, 1.356, 5.769], [-11.549, -0.008, 5.794], [-13.474, 1.36, 5.78], [-7.722, -0.007, 5.799], [-9.635, 1.372, 5.812], [-3.872, 0.004, 5.776], [-5.798, 1.365, 5.788], [-19.271, 4.082, 7.642], [-15.397, 4.073, 7.681], [-3.877, 4.089, 7.698], [-11.551, 4.086, 7.735], [-7.724, 4.098, 7.754], [-1.944, 2.738, 7.677], [-17.331, 2.736, 7.677], [-5.807, 2.724, 7.722], [-13.468, 2.708, 7.717], [-9.636, 2.713, 7.775], [-19.264, 5.48, 9.517], [-3.875, 5.463, 9.615], [-15.401, 5.436, 9.593], [-7.739, 5.45, 9.708], [-11.544, 5.424, 9.687], [-1.942, 1.365, 9.59], [-17.323, 1.353, 9.587], [-5.806, 1.366, 9.656], [-13.474, 1.334, 9.635], [-9.644, 1.384, 9.757], [-19.248, 4.047, 11.36], [-3.868, 4.108, 11.542], [-15.396, 4.056, 11.5], [-1.927, 2.769, 11.484], [-17.321, 2.722, 11.507], [-7.726, 4.105, 11.674], [-11.595, 4.053, 11.621], [-5.794, 2.744, 11.575], [-13.503, 2.666, 11.579], [-9.654, 2.71, 11.769], [-0.015, 5.378, 13.23], [-3.844, 5.546, 13.402], [-15.289, 5.477, 13.349], [-1.861, 1.343, 13.344], [-11.764, 5.514, 13.457], [-7.563, 5.488, 13.626], [-17.315, 1.211, 13.358], [-5.72, 1.516, 13.564], [-13.563, 1.558, 13.615], [-9.685, 1.249, 13.724], [-19.168, 3.926, 15.053], [-6.29, 3.593, 15.408], [-17.421, 2.214, 15.674], [-3.39, 4.54, 15.806], [-15.349, 4.365, 15.79], [-1.734, 2.233, 15.75], [-12.249, 4.44, 15.873], [-10.763, 2.006, 16.024], [-7.122, 0.668, 16.752], [-18.929, 4.693, 17.436], [-9.475, 4.368, 17.618], [-14.111, 1.793, 17.654], [-4.492, 2.008, 17.767], [-2.169, 0.564, 18.173], [-16.532, 3.212, 18.237], [-11.692, 0.436, 18.354], [-14.089, 4.532, 18.317], [-18.992, 1.906, 18.31], [-6.996, 3.206, 18.35], [-4.699, 4.701, 18.324], [-9.277, 1.706, 18.526], [-16.562, 0.48, 19.238], [-11.717, 3.156, 19.392], [-6.938, 0.466, 19.648], [-2.097, 3.329, 19.214], [-18.141, 3.26, 20.769], [-13.369, 0.443, 20.845], [-8.576, 3.182, 20.897], [-3.691, 0.496, 20.761], [-14.971, 3.24, 20.812], [-10.194, 0.425, 20.917], [-5.34, 3.254, 20.794], [-0.506, 0.548, 20.737], [-16.555, 0.505, 22.338], [-11.774, 3.2, 22.394], [-6.964, 0.492, 22.508], [-2.083, 3.254, 22.27], [-14.177, 1.844, 23.261], [-9.375, 4.545, 23.305], [-4.502, 1.883, 23.17], [-18.956, 4.618, 23.198], [-16.57, 3.234, 23.345], [-11.781, 0.474, 23.409], [-6.938, 3.204, 23.325], [-2.082, 0.538, 23.266], [-18.975, 1.894, 24.208], [-14.176, 4.568, 24.274], [-9.358, 1.832, 24.259], [-4.489, 4.599, 24.03], [-15.76, 1.888, 25.796], [-10.966, 4.52, 25.812], [-6.129, 1.833, 25.693], [-1.29, 4.593, 25.706], [-12.584, 1.869, 25.819], [-7.772, 4.516, 25.734], [-2.903, 1.909, 25.68], [-17.389, 4.624, 25.791], [-18.948, 1.973, 27.292], [-14.153, 4.566, 27.358], [-9.304, 1.789, 27.263], [-4.558, 4.561, 26.887]]}}], "notes_on_the_results": {"notes": ["the search could add or remove atoms at the chemical potentials given, as if from a reservoir, and the interface energy includes what that gained; had the two crystals been their only source, with pure elements left over, the same cells would give 1.15 J/m², or less if those elements reacted in turn"]}, "run_times": ["structure search with the learned potential PET-MAD, 4 runs (194 to 232 atoms): 1,005 to 1,609 s each on 16 vCPUs (AMD EPYC).", "r²SCAN relaxation in our DFT code, 4 runs (194 to 232 atoms): 305 to 1,182 s each on 60 vCPUs (AMD EPYC, Intel Xeon).", "r²SCAN single point in our DFT code (201 atoms): 292 s on 60 vCPUs (AMD EPYC).", "r²SCAN single point in our DFT code, 3 runs (194 to 232 atoms): 185 to 338 s each on 60 vCPUs (AMD EPYC, Intel Xeon)."]}